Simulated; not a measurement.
{"formula": "Ba3BiTe2O9", "space_group": "P-3m1", "property": "plasma frequency and Fermi velocity", "method": {"name": "r²SCAN", "program": "The DFT code and BoltzTraP2 26.3.1", "known_error": "In our tests on 28 metals, its plasma frequencies missed the measured ones by 13% in the median and were mostly too high, most of all in the magnets Fe and FeSn, at 1.7 and 2.6 times the measured."}, "notes": ["BoltzTraP2 interpolated the bands from 101 irreducible k-points. The sums over the Fermi surface are at 300 K, without spin–orbit coupling. The plasma frequency is Drude's, unscreened. All electrons are taken to have one mean free path λ, which isn't calculated. Correlations that make electrons heavier are left out."], "values": {"plasma_frequency_eV": 2.64, "rms_fermi_velocity_1e5_m_per_s": 6.62, "resistivity_times_mean_free_path_1e-16_ohm_m2": 47.5, "lowest_plasma_frequency_eV": 2.44, "highest_plasma_frequency_eV": 2.73, "resistivity_times_mean_free_path_along_best_axis_1e-16_ohm_m2": 44.5, "resistivity_times_mean_free_path_along_worst_axis_1e-16_ohm_m2": 55.0}, "structure": {"cell": {"a": 6.127, "c": 7.498}, "sites": [["Ba", "1a", 0, 0, 0], ["Ba", "2d", "1/3", "2/3", 0.322], ["Bi", "1b", 0, 0, 0.5], ["Te", "2d", "1/3", "2/3", 0.8323], ["O", "3e", 0.5, 0, 0], ["O", "6i", 0.1773, 0.8227, 0.6768]], "relaxed_in": "r²SCAN", "starting_structure": "a calculated one from the Alexandria database"}, "ground_state": {"method": "r²SCAN", "program": "dft", "energy_above_hull_meV_per_atom": 133, "magnetic_order": "none"}, "notes_on_the_results": {"notes": ["The plasma frequency is 2.73 eV in the ab plane and 2.44 along c, with a root mean square of 2.64. On their own k-mesh, these sums have 0.099 states per eV and atom at the Fermi level.", "The resistivity times λ is 44.5 × 10⁻¹⁶ Ω m² in the ab plane and 55.0 along c, with a harmonic mean of 47.5.", "The remaining notes are on the crystal's structure and ground state.", "Spin–orbit coupling takes the ground state's density of states at the Fermi level from 0.10 to 0.14 per eV per atom."]}, "run_times": {"this_property": ["r²SCAN single point with band energies, 3 runs (15 atoms, 243 k-points): from 8 s (bands at 55 k-points) to 27 s (bands at 320 k-points) on 16 vCPUs, summing to 43 s.", "BoltzTraP2, band interpolation and Boltzmann transport, 2 runs (15 atoms, 1 band): 2 s (55 irreducible k-points) and 2 s (101 irreducible k-points) on 4 vCPUs (AMD EPYC).", "Together these used 12 vCPU-minutes."]}}